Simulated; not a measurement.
{"formula": "Sb2Se3", "space_group": "Pnma", "property": "point defect", "of": {"defect": "B on Sb's site", "site": ["Sb", "4c", 0.0302, 0.25, 0.1709]}, "method": {"name": "DD-RSH-CAM supercell at one k-point, with the atoms relaxed from where r²SCAN+rVV10 left them after a search in PBEsol, and corrected for its size, with r²SCAN+rVV10's changes of energy in a larger supercell of 120 atoms", "program": "VASP 6.6.1, with our DFT code for the band gap and the permittivities, and pydefect 0.10.1 for the correction", "known_error": "This sort of defect wasn't checked systematically, but donors' levels deeper than 0.1 eV were 0.4 eV from measured ones on average, and anion vacancies' 0.2 eV; those tests had no larger supercell and no relaxation in the hybrid. This method failed a later check on impurities of many sorts, though it would have passed without the cases in Ge. It missed 6 of 24 measured levels, and we allowed at most a fifth. With each missed one put at a band edge, it was off by 19% of the gap on average, and a guess of mid-gap by 28%. That leaves out 82 more, which it hadn't settled or hadn't been run for. Of the 17 in hosts other than Ge it missed 3, and was off by 14%, against that guess's 25%."}, "notes": ["Only the nearest neighbours are listed, so longer bonds may be left out. An element's sites are numbered in the order in which the structure lists them.", "The remaining notes are on the crystal's structure and ground state.", "Without spin–orbit coupling, a narrow gap in r²SCAN+rVV10 of a compound of Sb, Te, Hg or Tl can be too wide as well as too narrow."], "caution": "Some of these results are doubtful; see the notes after them.", "structure": {"cell": {"a": 12.011, "b": 3.989, "c": 11.603}, "sites": [["Sb", "4c", 0.0302, 0.25, 0.1709], ["Sb", "4c", 0.3552, 0.25, 0.9615], ["Se", "4c", 0.0531, 0.25, 0.6287], ["Se", "4c", 0.2104, 0.25, 0.306], ["Se", "4c", 0.3721, 0.25, 0.5542]], "relaxed_in": "r²SCAN+rVV10", "starting_structure": "a measured one from the Crystallography Open Database"}, "values": {"host_band_gap_eV": 1.38, "stable_charges": [0, -2], "further_charges_may_be_stable": true, "transition_levels": [{"charges": "0/-2", "above_valence_band_eV": 1.12, "below_conduction_band_eV": 0.26}]}, "ground_state": {"method": "r²SCAN+rVV10", "program": "our DFT code", "energy_above_hull_meV_per_atom": 0, "magnetic_order": "none"}, "notes_on_the_results": {"notes": ["Charges from 0 to −2 were calculated, in a supercell of 60 atoms whose images lie 11.6 Å apart. There, at one mean-value k-point, away from Γ, VASP relaxed 36 defect structures with PBEsol, and then, with r²SCAN+rVV10, the best at each charge that the defect held. A relaxation stops, often at its first step in the second functional, once it is predicted to gain under 4 meV more in the first or 8 meV in the second, and that gain is counted. One that runs out of steps may have up to 50 meV left. The size correction (after Kumagai and Oba) uses a static permittivity of 13 to 111 by axis. Each of two sites of Sb had its own search through the charges. The numbers here are for the site Sb1, on which the defect costs least in r²SCAN+rVV10, to within 0.05 eV, at a charge of 0.", "VASP then relaxed the perfect cell and three of the defect's structures in DD-RSH-CAM, on the same lattice but without dispersion forces. The perfect cell's atoms moved by up to 0.07 Å, which gained 0.54 eV, and the defect's structures were given the same moves beforehand. The valence-band top is the perfect cell's highest level, moved by r²SCAN's step from its k-point to the true top. The gap of 1.38 eV is DD-RSH-CAM's by our DFT code on r²SCAN's structure, plus the 0.04 eV by which relaxing widened it at the cell's k-point. These values leave out spin–orbit coupling, which narrows the ground state's gap by 0.08 eV. DD-RSH-CAM's share of exact exchange falls from 100% at short range to 7% at long range, which is the inverse of the crystal's electronic permittivity, and is half way between at 0.4 Å.", "With r²SCAN+rVV10, VASP also relaxed the states that are stable or nearly so in a larger supercell, of 120 atoms whose images lie 16.7 Å apart, and corrected them likewise. That changed their energies by −0.06 eV at 0, +0.01 eV at −1 and +0.06 eV at −2. DD-RSH-CAM wasn't run in that cell, and its energies at those charges are given the same changes.", "As the Fermi level rises through the gap, the defect's charge goes from 0 to −2. (0/−2) lies 1.12 eV above the valence-band top and 0.26 eV below the conduction-band bottom. It takes more than one electron at once (negative U), and there the charge −1 lies 0.35 eV higher. No positive state was found to be stable in the gap.", "Counting from the valence-band top, the study from r²SCAN+rVV10's energies, in HSE06's gap of 1.4 eV, has (0/−2) at 1.19 eV. That puts (0/−2) 0.22 eV below HSE06's conduction-band bottom.", "At a charge of −2, it has 3 Se at 1.91 to 1.97 Å, where Sb had 3 Se at 2.61 to 2.65 Å (of which 1 Se is now 3.91 Å away), and lies 1.4 Å off the site, and one Se atom has moved 1.1 Å towards the defect's site. At a charge of 0, it has 3 Se at 1.95 to 1.97 Å, where Sb had 3 Se at 2.61 to 2.65 Å, and lies 1.2 Å off the site.", "The defect's own relaxation in DD-RSH-CAM gained 0.04 eV at 0, 0.08 eV at −1 and 0.18 eV at −2.", "The following capture's numbers are only for information, and aren't settled, since one of its two states isn't counted as stable. At a charge of −2 the defect can capture a hole from the valence-band top, which frees 0.77 eV. Its luminescence isn't settled, since with the atoms held the charge of −1 didn't stay on the defect, so these numbers are only for information. The atoms then move, by 20.6 amu^½ Å in mass-weighted distance, and give 0.60 eV to phonons, so the emission peaks at 0.17 eV. Of that relaxation, 0.03 eV is the correction for the cell's size, mostly for the ions' polarisation beyond it. The motion and its forces are only those within the cell. By the forces that set off that motion, the phonons' mean energy is 9 meV, and so the Huang–Rhys factor is 65. That makes the band 0.18 eV wide at half its height in the cold, and 0.42 eV at 300 K. The two states' parabolas cross 0.01 eV up, which is the classical barrier to capture without light. Any error in DD-RSH-CAM's gap passes into these energies. This capture is at the level (−1/−2), 0.77 eV above the valence-band top and 0.61 eV below the conduction-band bottom. That isn't among the levels above, since the state at a charge of −1 misses being stable by 0.35 eV where it comes nearest. In that state, with one unpaired electron and 56% of the atoms' spin on two Sb, it has 3 Se at 1.95 Å, where Sb had 3 Se at 2.61 to 2.65 Å, and lies 1.3 Å off the site.", "No run was made at a positive charge, since the search stops where PBEsol shows no level of the defect's own for more holes, so such a state isn't ruled out. That near the conduction-band bottom, and at so high a charge, (0/−2) may not lie in the gap at all, given the error of the correction for the cell's size. Not every starting structure settled in the search for a distortion that traps a hole at a charge of −2, so a lower state at a charge of −1 may have been missed.", "The levels on the other site are only for information, and are from r²SCAN+rVV10's energies in the first supercell, counted from HSE06's valence-band top. On Sb2 it costs 0.04 eV more in mid-gap, and has no level in the gap.", "The functionals r²SCAN+rVV10, HSE06 and DD-RSH-CAM agree that this defect can turn negative (an acceptor level), and that it is stable at a charge of 0 and −2. A level counts here however deep it is, and needn't dope the crystal. Further charges may be stable in each. The one level that can be compared is (0/−2): r²SCAN+rVV10, HSE06 and DD-RSH-CAM put it 84%, 83% and 81% of the way up their gaps, and differ by 3% of the gap. These results aren't independent: each hybrid starts from r²SCAN+rVV10's structures and spins and tries no other charge, and r²SCAN+rVV10 takes HSE06's band edges.", "Across a series of dopants on Sb's site in this crystal, r²SCAN+rVV10, HSE06 and DD-RSH-CAM mostly agree on the trend of the levels that all three give as values. Among 8 dopants, 13 pairs of those levels have the same charges and lie at least 5% of the gap apart in some functional, and all three put 12 of these pairs in the same order. That leaves out any level that one of them doesn't settle, on which they may agree less. On whether a dopant can turn positive, negative, both or neither anywhere in the gap, they agree for 10 of the 10 whose stable charges all three give."]}, "run_times": {"this_property": ["Our DFT code, r²SCAN DFPT permittivity and Born charges with their ground state (20 atoms, 40 k-points, 240-point k-mesh for the density and further k-points of its own for the field's response): 6.2 min on 16 vCPUs (AMD EPYC).", "Our DFT code, RPA@r²SCAN dielectric matrix at one q-point with its ground state (20 atoms, 2 k-points, 2,319 empty bands, 100 eV screening cutoff): 1.7 min on 16 vCPUs (AMD EPYC).", "Our DFT code, DD-RSH-CAM single point (20 atoms, 32 k-points): 3.4 min on 32 vCPUs (AMD EPYC).", "Our DFT code, DD-RSH-CAM's screened stand-in single point with band energies (20 atoms, 32 k-points, bands at 4 k-points): 4.3 min on 32 vCPUs (AMD EPYC).", "Our DFT code, r²SCAN single point (20 atoms, 20 k-points): 16 s on 4 vCPUs (AMD EPYC).", "Our DFT code, r²SCAN single point (20 atoms, 84 k-points): 13 s on 16 vCPUs (AMD EPYC).", "Our DFT code, r²SCAN single point with band energies, 3 runs (20 atoms, 20 k-points): from 10 s (bands at 41 k-points) to 18 s (bands at 59 k-points) on 16 vCPUs (AMD EPYC), summing to 44 s.", "Our DFT code, r²SCAN single point with band energies (20 atoms, 32 k-points, bands at 4 k-points): 24 s on 4 vCPUs (AMD EPYC).", "Our DFT code, HSE06 single point with band energies (20 atoms, 32 k-points, bands at 4 k-points): 4.3 min on 32 vCPUs (AMD EPYC).", "Our DFT code, r²SCAN DFPT Γ-point phonons, permittivity and Born charges with their ground state (20 atoms, 40 k-points, 240-point k-mesh for the density and further k-points of its own for the field's response): 8.1 min on 16 vCPUs (AMD EPYC).", "Our DFT code, r²SCAN DFPT Γ-point phonons with their ground state (20 atoms, 162 k-points): 3.9 min on 16 vCPUs (AMD EPYC).", "pydefect, finite-size charge corrections, 21 runs: 2 to 4 s each on 4 vCPUs, summing to 67 s.", "Its runs, timed or not, include those on the perfect crystal, and the semilocal search for the defect's structures."]}}